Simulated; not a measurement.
{"formula": "RbSb", "space_group": "P2_12_12_1", "property": "refractive index and optical absorption", "method": {"name": "r²SCAN+rVV10 by independent particles, moved to HSE06's gap, without excitons, local fields, phonons or spin–orbit coupling", "program": "dft", "known_error": "In our tests on 54 crystals with direct gaps over 1.2 eV, it missed the refractive index measured below the gap by 3% on average, while Abbe numbers were about a quarter too high, and absorption near the edge was often only half the measured."}, "notes": ["If p, d or f levels of Sb form a band edge, spin–orbit coupling mixes them, which can brighten a weak or forbidden transition, though not one that parity forbids, and can shrink the spread between polarisations.", "The onsets share the error of HSE06's gap. In our tests on 150 semiconductors to which it gave 1 to 4 eV, HSE06 missed the measured gap by 0.3 eV on average, and was up to about 1 eV too narrow in ionic ones.", "The remaining notes are on the crystal's structure and ground state.", "Without spin–orbit coupling, a narrow gap in r²SCAN+rVV10 of a compound of Sb, Te, Hg or Tl can be too wide as well as too narrow."], "caution": "Some of these results are doubtful; see the notes after them.", "values": {"refractive_index_at_long_wavelengths": 2.74, "electronic_permittivity": 7.52, "refractive_index_at_589_nm": 3.19, "refractive_index_at_589_nm_by_polarisation": {"along a": 3.45, "along b": 2.92, "along c": 3.17}, "birefringence_at_long_wavelengths": 0.494, "birefringence_at_589_nm": 0.525, "abbe_number": null, "onset_of_direct_absorption_at_1_per_μm_eV": 1.15, "onset_above_band_gap_eV": 0.03, "onset_of_direct_absorption_at_10_per_μm_eV": 1.92, "direct_absorption_at_589_nm_per_μm": 13, "efficiency_of_an_ideal_solar_cell_0.5_μm_thick_by_direct_absorption_percent": 31.7}, "structure": {"cell": {"a": 7.188, "b": 7.288, "c": 12.781}, "sites": [["Rb", "4a", 0.0909, 0.101, 0.4177], ["Rb", "4a", 0.1756, 0.3388, 0.7844], ["Sb", "4a", 0.0891, 0.554, 0.533], ["Sb", "4a", 0.177, 0.1694, 0.1214]], "relaxed_in": "r²SCAN+rVV10", "starting_structure": "a measured one from the Crystallography Open Database"}, "ground_state": {"method": "r²SCAN+rVV10", "program": "dft", "energy_above_hull_meV_per_atom": 0, "magnetic_order": "none"}, "notes_on_the_results": {"notes": ["Every transition is moved up by 0.29 eV, which makes the least direct gap 1.13 eV, as in HSE06. That is also its band gap.", "The transition across r²SCAN+rVV10's least direct gap, at Γ, is weak: its Kane energy 2|p|²/m is 0.77 eV, as a mean over polarisations (2.3 along a, 0.00 along b and 0.00 along c). The first transition at that point whose mean Kane energy is 1 eV or more lies 1.53 eV higher.", "Some polarisation reaches 1 per μm at 1.13 eV, and at 1.62 eV all of them do, a spread of 0.50 eV. By axis, it is first reached at 1.13 eV along a, 1.42 eV along b and 1.62 eV along c.", "Up to 8 eV, the mean ε₂, smoothed by 0.1 eV, has peaks of 11 at 2.7 eV, 9.1 at 4.0 eV and 9.7 at 5.0 eV.", "Light of 589 nm lies above the direct gap, so the index there is the real part of a complex one, which we haven't tested and which can change fast with the wavelength. The mean index rises by 0.3247 from 656 to 486 nm, for an Abbe number of 6.8, which doesn't count, since the crystal absorbs at or near those wavelengths.", "Sunlight (AM1.5G) offers 43.6 mA/cm² above the band gap of 1.13 eV, of which a film 500 nm thick on a mirror, with no reflection at its front, absorbs 41.4. With only the radiative loss of a perfect absorber with that gap, a film's efficiency would be 31.7%."]}, "run_times": {"this_property": ["HSE06 single point with band energies (16 atoms, 24 k-points, bands at 2 k-points): 33 s on 32 vCPUs (AMD EPYC).", "r²SCAN+rVV10 single point with independent-particle optics, 2 runs (16 atoms, 75 k-points): 27 s (1 k-point for the optics, 29 empty bands) and 3.7 min (111 empty bands, k·p interpolation between the k-points) on 16 vCPUs (AMD EPYC).", "Together these used 83 vCPU-minutes."]}}